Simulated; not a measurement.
{"formula": "Ba2MnUO6", "space_group": "Fm-3m", "property": "refractive index and optical absorption", "method": {"name": "r²SCAN+U by independent particles, moved to HSE06's gap, without excitons, local fields, phonons or spin–orbit coupling", "program": "dft", "known_error": "We have no test on magnets, and in our tests on 54 other crystals with direct gaps over 1.2 eV, it missed the refractive index measured below the gap by 3% on average."}, "notes": ["Spin–orbit coupling, which is left out, narrows the band gap by an estimated 0.09 eV, and may move the onsets by as much.", "The onsets share the error of HSE06's gap. In our tests on eight chalcogenides of divalent manganese, HSE06 missed the measured gap by 0.3 eV on average, and was about 1 eV too narrow in the one oxide.", "The remaining notes are on the crystal's structure and ground state.", "In our tests on oxides of divalent Mn or Ni, the gap in r²SCAN with a U was mostly too narrow, by up to 1.8 eV.", "r²SCAN+U can choose the wrong magnetic order, or give one to a crystal that really has none."], "caution": "Some of these results are doubtful; see the notes after them.", "values": {"refractive_index_at_long_wavelengths": 2.14, "electronic_permittivity": 4.56, "refractive_index_at_589_nm": 2.22, "abbe_number": null, "onset_of_direct_absorption_at_1_per_μm_eV": 3.15, "onset_above_band_gap_eV": 0.84, "onset_of_direct_absorption_at_10_per_μm_eV": 3.87, "direct_absorption_at_589_nm_per_μm": 0, "efficiency_of_an_ideal_solar_cell_0.5_μm_thick_by_direct_absorption_percent": 1.9}, "structure": {"cell": {"a": 8.484}, "sites": [["Ba", "8c", 0.25, 0.25, 0.25], ["Mn", "4a", 0, 0, 0], ["U", "4b", 0.5, 0.5, 0.5], ["O", "24e", 0.2542, 0, 0]], "relaxed_in": "r²SCAN+U (U = 1.7 eV on Mn and 1 eV on uranium)", "starting_structure": "a calculated one from the Materials Project"}, "ground_state": {"method": "r²SCAN+U", "program": "dft", "energy_above_hull_meV_per_atom": 0, "magnetic_order": "ferromagnetic"}, "notes_on_the_results": {"notes": ["Every transition is moved up by 1.19 eV, which makes the least direct gap 2.31 eV, as in HSE06. That is also its band gap.", "The transition across r²SCAN+U's least direct gap, at L, is forbidden or nearly so: its Kane energy 2|p|²/m is under 0.01 eV. No transition at that point up to 3.0 eV higher has a mean Kane energy of 1 eV.", "Direct absorption that is under 1 per μm, but can still matter in a thick piece, begins at the least direct gap of 2.31 eV.", "Up to 9 eV, the mean ε₂, smoothed, has peaks of 5.2 at 4.6 eV, 2.1 at 6.4 eV and 3.4 at 7.3 eV.", "The index rises by 0.0742 from 656 to 486 nm, for an Abbe number of 16.5, which doesn't count, since the crystal absorbs at or near those wavelengths.", "Sunlight (AM1.5G) offers 8.8 mA/cm² above the band gap of 2.31 eV, of which a film 500 nm thick on a mirror, with no reflection at its front, absorbs 1.0. With only the radiative loss of a perfect absorber with that gap, a film's efficiency would be 1.9%. That is as uncertain as the absorption near the edge.", "The shift exceeds the gap that it corrects, so the strength of the absorption near the edge is uncertain. Where that absorption is strong, the index is uncertain too, even at long wavelengths. In a magnet one shift for all transitions is crude, and those within an ion's own shell, which colour many such crystals, are missing. If p, d or f levels of uranium form a band edge, spin–orbit coupling mixes them, which can brighten a weak or forbidden transition, though not one that parity forbids. r²SCAN+U misplaces the f levels of uranium, so the transitions from or to them are unreliable."]}, "run_times": {"this_property": ["HSE06 single point with band energies (10 atoms, 4×4×4 k-mesh, bands at 1 k-point, spin-polarised): 45 s on 16 vCPUs (AMD EPYC).", "r²SCAN+U single point with independent-particle optics, 2 runs (10 atoms, 432 k-points, spin-polarised): 26 s (1 k-point for the optics, 41 empty bands) and 4.7 min (60 empty bands) on 4 vCPUs (AMD EPYC).", "Together these used 32 vCPU-minutes."]}}